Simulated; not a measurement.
{"formula": "BiOF", "space_group": "P4/nmm", "property": "Seebeck coefficient against doping and temperature", "of": {"carriers": "electrons"}, "method": {"name": "Boltzmann equation at a constant relaxation time, on r²SCAN's bands with spin–orbit coupling", "program": "The DFT code and BoltzTraP2 26.3.1"}, "notes": ["BoltzTraP2 interpolated the bands from 136 k-points that symmetry leaves distinct, and misses further points near the edges by about 1 meV.", "Each mass is that of one parabolic band with as many electrons and the same conductivity or Seebeck coefficient.", "The values without an axis are for grains of all orientations side by side.", "While one sign of carrier conducts, the coefficient depends on how the relaxation time changes with energy, and not on its length. The second set of values has scattering in proportion to the density of states, which in doped crystals missed measurements by more, nearly always falling short, and sometimes had the wrong sign.", "Doping only moves the Fermi level in the static crystal's bands, which is crude at 10²¹ per cm³. Phonon drag and polarons are left out, and whether the crystal can be so doped or so heated isn't calculated.", "The remaining notes are on the crystal's structure and ground state.", "With spin–orbit coupling a gap in r²SCAN is usually too narrow, so it needn't be nearer the real one than the gap without."], "caution": "Some of these results are doubtful; see the notes after them.", "structure": {"origin_choice": 2, "cell": {"a": 3.741, "c": 6.217}, "sites": [["Bi", "2c", 0.25, 0.25, 0.2077], ["O", "2a", 0.75, 0.25, 0], ["F", "2c", 0.25, 0.25, 0.6531]], "relaxed_in": "r²SCAN", "starting_structure": "a measured one from the Crystallography Open Database"}, "values": {"net_doping_per_cm3": [1e+18, 1e+19, 1e+20, 1e+21], "seebeck_coefficient_microvolt_per_K": {"300 K": [-442, -248, -89, -21], "600 K": [-532, -335, -153, -52], "900 K": [-588, -390, -202, -84]}, "seebeck_coefficient_with_scattering_by_density_of_states_microvolt_per_K": {"300 K": [-392, -203, -59, 10], "600 K": [-481, -285, -110, 14], "900 K": [-531, -334, -147, 2]}, "seebeck_coefficient_by_axis_microvolt_per_K": {"a": {"300 K": [-441, -248, -88, -21], "600 K": [-531, -334, -152, -54], "900 K": [-587, -390, -202, -89]}, "c": {"300 K": [-443, -250, -90, -23], "600 K": [-534, -337, -155, -46], "900 K": [-588, -391, -202, -69]}}, "conductivity_over_relaxation_time_1e18_per_ohm_m_s": {"300 K": [0.042, 0.42, 4.1, 29], "600 K": [0.041, 0.41, 3.9, 28], "900 K": [0.038, 0.38, 3.7, 25]}, "conductivity_over_relaxation_time_by_axis_1e18_per_ohm_m_s": {"a": {"300 K": [0.049, 0.49, 4.7, 33], "600 K": [0.047, 0.47, 4.5, 32], "900 K": [0.044, 0.44, 4.2, 29]}, "c": {"300 K": [0.028, 0.28, 2.8, 21], "600 K": [0.028, 0.28, 2.7, 20], "900 K": [0.026, 0.26, 2.5, 17]}}, "fermi_level_above_the_conduction_band_bottom_eV": {"300 K": [-0.07, 0.0, 0.11, 0.46], "600 K": [-0.19, -0.07, 0.09, 0.43], "900 K": [-0.34, -0.16, 0.05, 0.39]}, "conductivity_mass_in_electron_masses": {"300 K": [0.66, 0.67, 0.69, 0.97], "600 K": [0.69, 0.7, 0.72, 1.0], "900 K": [0.74, 0.74, 0.77, 1.1]}, "seebeck_mass_in_electron_masses": {"300 K": [0.67, 0.67, 0.67, 0.7], "600 K": [0.67, 0.67, 0.68, 0.88], "900 K": [0.69, 0.69, 0.7, 0.98]}, "highest_power_factor_over_relaxation_time_1e10_W_per_m_K2_s": {"300 K": 3.5, "600 K": 9.2, "900 K": 18}, "doping_at_that_power_factor_per_cm3": {"300 K": 4e+19, "600 K": 1e+20, "900 K": 1e+21}, "seebeck_coefficient_at_that_power_factor_microvolt_per_K": {"300 K": -136, "600 K": -140, "900 K": -84}, "with_a_coefficient_of_at_least_100_microvolt_per_K": {"highest_power_factor_over_relaxation_time_1e10_W_per_m_K2_s": {"900 K": 17}, "doping_at_that_power_factor_per_cm3": {"900 K": 3e+20}, "seebeck_coefficient_at_that_power_factor_microvolt_per_K": {"900 K": -130}}, "gap_of_these_bands_eV": 3.3}, "ground_state": {"method": "r²SCAN", "program": "dft", "energy_above_hull_meV_per_atom": 0, "magnetic_order": "none"}, "notes_on_the_results": {"notes": ["The bands have a gap of 3.30 eV, against a gap of 3.77 eV without spin–orbit coupling.", "Within 0.3 eV of their bottom, the conduction bands have minima at Z (one valley). Valleys with a barrier of under 15 meV between them count as one.", "The highest power factor is sought among the dopings of 10¹⁷ to 10²¹ per cm³ that give the coefficient the carriers' own sign, and leave the Fermi level within 0.5 eV of the gap. At 900 K it is still rising at one of those limits. At 900 K its coefficient is under 100 μV/K in size, so the carriers' own conduction of heat would leave a poor thermoelectric.", "The remaining notes are on the crystal's structure and ground state.", "Without spin–orbit coupling, a wide gap in r²SCAN of an oxide of Bi is typically within about 10% of the measured edge of absorption."], "on_the_method": {"known_error": "In our only tests with gaps over 1 eV in r²SCAN, on three oxides and TiCoSb, whose gaps reach 2.2 eV, it fell short of all 14 measured coefficients, typically by a third."}}, "run_times": {"this_property": ["r²SCAN+SOC single point with band energies, 2 runs (6 atoms, 100 k-points): 10 s (bands at 15 k-points) and 14 s (bands at 50 k-points) on 4 vCPUs (AMD EPYC).", "r²SCAN+SOC single point with band energies (6 atoms, 100 k-points, bands at 99 k-points): 8 s on 16 vCPUs (AMD EPYC).", "BoltzTraP2, band interpolation and Boltzmann transport (6 atoms, 6 bands, 136 irreducible k-points): 7 s on 4 vCPUs (AMD EPYC).", "BoltzTraP2, band interpolation and search for valleys (6 atoms, 6 bands, 136 irreducible k-points): 4 s on 4 vCPUs (AMD EPYC).", "Together these used 4.5 vCPU-minutes."]}}